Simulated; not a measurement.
{"formula": "SrGeTe3", "space_group": "P2_1/c", "property": "electric field gradients and quadrupole couplings", "method": {"name": "r²SCAN+rVV10", "program": "dft", "known_error": "In our tests on 74 crystals, 83 quadrupole couplings of various elements lay typically 10% from the measured ones, and within 25% four times in five, though small ones can be far off."}, "notes": ["The gradients are for atoms at rest. Vzz is the tensor's principal value of largest size. A coupling is the size of eQVzz/h, for the isotope's tabulated quadrupole moment Q (Stone, IAEA, INDC(NDS)-0833, 2021). A site's number counts its element's sites in the structure's order.", "Spin–orbit coupling is left out, which can move the gradients at and beside Te. In our tests it moved some heavy elements' by next to nothing, and Bi's in Bi₂Se₃ by over half.", "The remaining notes are on the crystal's structure and ground state.", "Without spin–orbit coupling, a narrow gap in r²SCAN+rVV10 of a compound of Sb, Te, Hg or Tl can be too wide as well as too narrow."], "values": {"sites": {"Sr": {"Vzz_1e21_V_per_m2": 2.96, "asymmetry": 0.66, "isotope": "87Sr", "quadrupole_coupling_size_MHz": 21.8, "highest_NQR_line_MHz": 3.51}, "Ge": {"Vzz_1e21_V_per_m2": -6.44, "asymmetry": 0.55, "Vzz_axis": "at 25° to its shortest bond (to Te)", "isotope": "73Ge", "quadrupole_coupling_size_MHz": 30.5, "highest_NQR_line_MHz": 4.96}, "Te1": {"Vzz_1e21_V_per_m2": 63.6, "asymmetry": 0.13}, "Te2": {"Vzz_1e21_V_per_m2": 60.2, "asymmetry": 0.06}, "Te3": {"Vzz_1e21_V_per_m2": -53.0, "asymmetry": 0.58}}}, "structure": {"cell": {"a": 8.554, "b": 11.504, "c": 8.002, "beta": 114.02}, "sites": [["Sr", "4e", 0.137, 0.0465, 0.3196], ["Ge", "4e", 0.2886, 0.6958, 0.1892], ["Te", "4e", -0.0009, 0.6973, 0.5707], ["Te", "4e", 0.2689, 0.0153, 0.7731], ["Te", "4e", 0.4594, 0.6717, 0.9785]], "relaxed_in": "r²SCAN+rVV10", "starting_structure": "a calculated one from the Open Quantum Materials Database"}, "ground_state": {"method": "r²SCAN+rVV10", "program": "dft", "energy_above_hull_meV_per_atom": 88, "magnetic_order": "none"}, "notes_on_the_results": {"notes": ["By Löwdin's projections, Ge's p orbital along the axis of Vzz holds 0.85 electrons, and the two across it 0.80 each on average. These counts move charge from anions to cations, so they compare only between sites with like neighbours, and to about 0.03 electron. In our tests an imbalance of under 0.2 electron followed the gradient poorly."]}, "run_times": {"this_property": ["r²SCAN+rVV10 single point with electric field gradients (20 atoms, 60 k-points): 31 s on 16 vCPUs (Intel Xeon).", "r²SCAN+rVV10 single point (20 atoms, 60 k-points): 32 s on 16 vCPUs (Intel Xeon).", "Together these used 17 vCPU-minutes."]}}